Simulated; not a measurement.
{"formula": "Nb3P6TeO24", "space_group": "R3", "property": "electric field gradients and quadrupole couplings", "method": {"name": "r²SCAN", "program": "dft", "known_error": "In our tests on 74 crystals, none a known magnet or with a U, 83 quadrupole couplings lay typically 10% from the measured ones, but small ones can be far off, and in four salts with nearly degenerate d orbitals Fe's Mössbauer splittings were mostly 1.6 to 3 times too large."}, "notes": ["The gradients are for atoms at rest. Vzz is the tensor's principal value of largest size. A coupling is the size of eQVzz/h, for the isotope's tabulated quadrupole moment Q (Stone, IAEA, INDC(NDS)-0833, 2021). A site's number counts its element's sites in the structure's order.", "Spin–orbit coupling is left out, which can move the gradients at and beside Te. In our tests it moved some heavy elements' by next to nothing, and Bi's in Bi₂Se₃ by over half.", "The gradients are those of the magnetic state, whose order, uneven filling of the orbitals or slight distortion can give a site a gradient or an asymmetry that the structure's symmetry forbids. Where it makes a site's atoms differ, the largest is given. An NQR line leaves out the hyperfine field of that order, which would split it.", "The remaining notes are on the crystal's structure and ground state.", "r²SCAN can choose the wrong magnetic order, or give one to a crystal that really has none."], "caution": "Some of these results are doubtful; see the notes after them.", "structure": {"cell": {"a": 8.745, "c": 22.347}, "sites": [["Nb", "3a", 0, 0, 0], ["Nb", "3a", 0, 0, 0.2158], ["Nb", "3a", 0, 0, 0.4968], ["P", "9b", -0.0025, 0.2804, 0.6065], ["P", "9b", 0.0161, 0.7344, 0.1055], ["Te", "3a", 0, 0, 0.7128], ["O", "9b", 0.0123, 0.1893, 0.5498], ["O", "9b", 0.0194, 0.8306, 0.1636], ["O", "9b", 0.0751, 0.8601, 0.0521], ["O", "9b", 0.0777, 0.8333, 0.7642], ["O", "9b", 0.1449, 0.476, 0.9305], ["O", "9b", 0.1556, 0.6765, 0.1142], ["O", "9b", 0.187, 0.45, 0.325], ["O", "9b", 0.1751, 0.4437, 0.619]], "relaxed_in": "r²SCAN", "starting_structure": "a guess, made by putting other elements into another crystal's structure, and relaxing or resizing it with learned potentials"}, "values": {"sites": {"Nb1": {"Vzz_1e21_V_per_m2": -11.5, "asymmetry": 0.0, "Vzz_axis": "along c", "isotope": "93Nb", "quadrupole_coupling_size_MHz": 88.7, "highest_NQR_line_MHz": 14.8}, "Nb2": {"Vzz_1e21_V_per_m2": -0.24, "asymmetry": 0.0, "Vzz_axis": "along c", "isotope": "93Nb", "quadrupole_coupling_size_MHz": 1.82, "highest_NQR_line_MHz": 0.304}, "Nb3": {"Vzz_1e21_V_per_m2": 0.27, "asymmetry": 0.0, "Vzz_axis": "along c", "isotope": "93Nb", "quadrupole_coupling_size_MHz": 2.11, "highest_NQR_line_MHz": 0.351}, "P1": {"Vzz_1e21_V_per_m2": -1.22, "asymmetry": 0.62}, "P2": {"Vzz_1e21_V_per_m2": -2.17, "asymmetry": 0.88}, "Te": {"Vzz_1e21_V_per_m2": -8.74, "asymmetry": 0.0}, "O1": {"Vzz_1e21_V_per_m2": 9.86, "asymmetry": 0.07, "isotope": "17O", "quadrupole_coupling_size_MHz": 6.1, "highest_NQR_line_MHz": 1.83}, "O2": {"Vzz_1e21_V_per_m2": 9.62, "asymmetry": 0.11, "isotope": "17O", "quadrupole_coupling_size_MHz": 5.96, "highest_NQR_line_MHz": 1.78}, "O3": {"Vzz_1e21_V_per_m2": 9.48, "asymmetry": 0.07, "isotope": "17O", "quadrupole_coupling_size_MHz": 5.87, "highest_NQR_line_MHz": 1.76}, "O4": {"Vzz_1e21_V_per_m2": 10.2, "asymmetry": 0.23, "isotope": "17O", "quadrupole_coupling_size_MHz": 6.31, "highest_NQR_line_MHz": 1.87}, "O5": {"Vzz_1e21_V_per_m2": 9.54, "asymmetry": 0.01, "isotope": "17O", "quadrupole_coupling_size_MHz": 5.91, "highest_NQR_line_MHz": 1.77}, "O6": {"Vzz_1e21_V_per_m2": 9.22, "asymmetry": 0.05, "isotope": "17O", "quadrupole_coupling_size_MHz": 5.71, "highest_NQR_line_MHz": 1.71}, "O7": {"Vzz_1e21_V_per_m2": 12.1, "asymmetry": 0.28, "isotope": "17O", "quadrupole_coupling_size_MHz": 7.5, "highest_NQR_line_MHz": 2.22}, "O8": {"Vzz_1e21_V_per_m2": 9.81, "asymmetry": 0.09, "isotope": "17O", "quadrupole_coupling_size_MHz": 6.07, "highest_NQR_line_MHz": 1.82}}}, "ground_state": {"method": "r²SCAN", "program": "dft", "energy_above_hull_meV_per_atom": 14, "magnetic_order": "ferromagnetic"}, "notes_on_the_results": {"notes": ["By Löwdin's projections, Nb1's d orbitals hold 2.99 electrons, and dxy + dx²−y² − (dxz + dyz)/2 − dz² is −0.54, with z along the axis of Vzz; Nb2's d orbitals hold 2.91 electrons, and dxy + dx²−y² − (dxz + dyz)/2 − dz² is −0.05, with z along the axis of Vzz; Nb3's d orbitals hold 2.89 electrons, and dxy + dx²−y² − (dxz + dyz)/2 − dz² is +0.01, with z along the axis of Vzz. These counts move charge from anions to cations, so they compare only between sites with like neighbours, and to about 0.03 electron. A positive imbalance makes Vzz more positive, but uneven p orbitals, which aren't counted, often outweigh it.", "Where the asymmetry is near 1, Vzz's sign and axis say little.", "The remaining notes are on the crystal's structure and ground state.", "Without a U, the gap in r²SCAN of a compound with moments on an open d shell can be several times too narrow."]}, "run_times": {"this_property": ["r²SCAN single point with electric field gradients (34 atoms, 98 k-points, spin-polarised): 44 s on 16 vCPUs (AMD EPYC).", "r²SCAN single point (34 atoms, 98 k-points, spin-polarised): 72 s on 16 vCPUs (AMD EPYC).", "Together these used 31 vCPU-minutes."]}}